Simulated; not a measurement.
{"formula": "Al11O15N", "space_group": "P1", "property": "point defect", "of": {"defect": "S on N's site"}, "method": {"name": "HSE06 supercell at one k-point, with the atoms held where r²SCAN left them after a search in PBEsol, and corrected for its size", "program": "VASP 6.6.1, with our DFT code for the band gap and the permittivities, and pydefect 0.10.1 for the correction"}, "notes": ["Charges from +1 to −1 were calculated, in a supercell of 108 atoms whose images lie 11.1 Å apart. There, at one mean-value k-point, away from Γ, VASP relaxed eleven defect structures with PBEsol, and then, with r²SCAN, the best at each charge that the defect held. A relaxation stops, often at its first step in the second functional, once it is predicted to gain under 4 meV more in the first or 8 meV in the second, and that gain is counted. One that runs out of steps may have up to 50 meV left. The size correction (after Kumagai and Oba) uses a static permittivity of 8.5 to 9.1 by axis.", "But for a few atoms, the crystal's cell is nearly 2 copies of a smaller one. The smaller cell's bands and phonon branches are folded into this one's zone, so a gap may be direct, or a state or mode lie at Γ, only by that folding.", "Only the nearest neighbours are listed, so longer bonds may be left out.", "The remaining notes are on the crystal's structure and ground state.", "The gap in r²SCAN is typically 20 to 30% too narrow, by our tests."], "caution": "Some of these results are doubtful; see the notes after them.", "structure": {"cell": {"a": 5.58, "b": 5.642, "c": 7.872, "alpha": 89.85, "beta": 88.84, "gamma": 89.77}, "sites": [["Al", "1a", 0, 0, 0], ["Al", "1a", 0.0009, 0.4875, 0.0002], ["Al", "1a", 0.0145, 0.2455, 0.6168], ["Al", "1a", 0.0311, 0.7396, 0.3555], ["Al", "1a", 0.2668, 0.2421, 0.2382], ["Al", "1a", 0.2721, 0.7498, 0.7372], ["Al", "1a", 0.5007, 0.745, 0.1191], ["Al", "1a", 0.5196, 0.236, 0.8568], ["Al", "1a", 0.5343, 0.002, 0.4844], ["Al", "1a", 0.5328, 0.4884, 0.4743], ["Al", "1a", 0.7596, 0.7499, 0.738], ["O", "1a", 0.0163, 0.9745, 0.7453], ["O", "1a", 0.0171, 0.5157, 0.7461], ["O", "1a", 0.035, 0.4869, 0.2278], ["O", "1a", 0.0365, 0.9951, 0.2283], ["O", "1a", 0.242, 0.7405, 0.978], ["O", "1a", 0.2484, 0.2436, 0.9927], ["O", "1a", 0.2812, 0.2465, 0.4818], ["O", "1a", 0.283, 0.7342, 0.4968], ["O", "1a", 0.497, 0.4889, 0.245], ["O", "1a", 0.4975, 0.9958, 0.2508], ["O", "1a", 0.5161, 0.5079, 0.7297], ["O", "1a", 0.7531, 0.2488, 0.4987], ["O", "1a", 0.7619, 0.7383, 0.4896], ["O", "1a", 0.7754, 0.7425, 0.9853], ["O", "1a", 0.7877, 0.2458, 0.972], ["N", "1a", 0.5149, 0.9737, 0.727]], "relaxed_in": "r²SCAN", "starting_structure": "a calculated one from the Materials Project"}, "values": {"host_band_gap_eV": 5.96, "stable_charges": [1, 0], "further_charges_may_be_stable": true, "transition_levels": [{"charges": "+1/0", "above_valence_band_eV": 5.0, "below_conduction_band_eV": 0.96}]}, "ground_state": {"method": "r²SCAN", "program": "our DFT code", "energy_above_hull_meV_per_atom": 53, "magnetic_order": "none"}, "notes_on_the_results": {"notes": ["VASP then ran HSE06 on two of the defect's structures and on the perfect cell, with the atoms held. Those are the states that were stable in r²SCAN or might become so, and the hybrid hasn't tested any other charge. The valence-band top is the perfect cell's highest level, moved by r²SCAN's step from its k-point to the true top, and the gap of 6.0 eV is HSE06's by our DFT code.", "As the Fermi level rises through the gap, the defect's charge goes from +1 to 0. (+1/0) lies 5.00 eV above the valence-band top and 0.96 eV below the conduction-band bottom. No negative state was found to be stable in the gap (but no starting structure put a second electron into the first one's distortion).", "Counting from the valence-band top, the study from r²SCAN's energies, in the same gap, has (+1/0) at 4.27 eV. That study's energy at a charge of 0 isn't plain r²SCAN's, whose self-interaction tends to spread a carrier. The trapped electron's energy is taken from its orbital, as calculated in the same structure without that carrier. Not all of that study's levels are settled.", "At a charge of +1, it has 4 Al at 2.13 to 2.24 Å, where N had 4 Al at 1.80 to 1.92 Å. At a charge of 0, with one unpaired electron and 44% of the atoms' spin on two Al, it has 4 Al at 2.18 to 2.26 Å, where N had 4 Al at 1.80 to 1.92 Å, and lies 0.3 Å off the site, and one Al atom has moved 0.8 Å away from the defect's site.", "With self-interaction taken out, the study in r²SCAN traps an electron 1.69 eV from the conduction-band bottom, at a charge of 0. Methods can differ by half an eV or more on such a carrier, even on one structure.", "HSE06 often makes so wide a gap too narrow, by a few tenths of an eV or, in the widest, by over 2 eV, so levels may lie further from one edge or both than is given, and one just inside the true gap may be missed."], "on_the_method": {"known_error": "Twenty donors' levels were 0.13 eV from measured ones on average, but the eight deeper than 0.1 eV were 0.3 off and the worst 1.2."}}, "run_times": {"this_property": ["Our DFT code, r²SCAN single point (27 atoms, 36 k-points): 31 s on 4 vCPUs (Intel Xeon Platinum 8375C).", "Our DFT code, HSE06 single point with band energies (27 atoms, 24 k-points, bands at 1 k-point): 1.7 min on 16 vCPUs (AMD EPYC).", "Our DFT code, r²SCAN single point with band energies (27 atoms, 72 k-points, bands at 4 k-points): 13 s on 16 vCPUs (AMD EPYC).", "Our DFT code, r²SCAN DFPT Γ-point phonons, permittivity and Born charges with their ground state (27 atoms, 36 k-points, further k-points of its own for the field's response): 62 s on 16 vCPUs (AMD EPYC).", "pydefect, finite-size charge corrections, 16 runs: 2 to 3 s each on 4 vCPUs, summing to 35 s.", "Its runs, timed or not, include those on the perfect crystal, and the semilocal search for the defect's structures."]}}